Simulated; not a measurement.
{"material": "amorphous Ta₇₆Ti₂₄ oxide", "family": "amorphous high-κ oxides", "design": {"base": "Ta", "second": "Ti", "second_percent": 24, "third": null, "third_percent": 0, "fourth": null, "fourth_percent": 0, "nitrogen": 0}, "nominal_atomic_percent": {"O": 70.41, "Ta": 22.49, "Ti": 7.1}, "method": "One cell of this glass, which learned potentials quenched from the melt and DFT then relaxed. One cell's values scatter about the glass's. Springs kept the hot anions from pairing. So fast a quench leaves more disorder than a real glass has, and the composition may really crystallise or unmix. VASP then calculated the cells in r²SCAN+rVV10 at one k-point, without spin. A cell counts as relaxed if no force is over 0.15 eV/Å. A learned potential proposes how the ions follow a strain or a field, and directions in which it slides are pinned. That can leave one cell's modulus a fifth too high. The moduli are Voigt's averages, an upper bound. Neighbours are counted within 1.32 times the cation's usual distance to its three nearest anions, and their means are over the cations. The mean bond length averages each kind of bond's median. The formation energy is from the elements' crystals and molecules, whose runs had their own cutoff and k-meshes, with no correction. The electrons' responses are plain r²SCAN's. The spectrum is of independent electrons on a finer mesh, with the empty bands raised by HSE06's shift. Tauc's line is fitted where α is 30,000 to 200,000 per cm, and no gap is given where it ends well below the cells' lowest transitions. The index is at 633 nm, from ε∞ in a finite field, with that spectrum's dispersion.", "check_against_measurements": {"summary": "Against measurements on dense films and bulk glasses of oxides and oxynitrides, this method's mean error, and its root-mean-square error in a change, were: density 1% low and 5% (45 cases); Young's modulus 18% low and 21% (29 cases); index 1% high and 3% (34 cases); dielectric constant κ 3% low and 37% (76 cases); Tauc gap 13% low and 23% (31 cases, and 1 with no value). Over amorphous materials of all sorts, they were 1% high and 2% for 50 bond lengths, and 1% high and 13% for 53 coordination numbers. No formation energy or thermal conductivity was compared.", "properties": {"density": {"bar": "met", "least_change_taken_as_resolved": "12%"}, "Young's modulus": {"bar": "missed, with an error in a change of 21% (23% among films), against a bar of 11% and 64% for predicting no change", "least_change_taken_as_resolved": "26%"}, "refractive index": {"bar": "missed, with an error in a change of 4.1% among films, against a bar of 3.5% and 19% for predicting no change", "least_change_taken_as_resolved": "7%"}, "dielectric constant κ": {"bar": "missed, with an error in a change of 37% (45% among films), against a bar of 15% and 90% for predicting no change", "least_change_taken_as_resolved": "57%"}, "Tauc gap": {"bar": "missed, with an error in a change of 23%, against a bar of 9% and 39% for predicting no change", "least_change_taken_as_resolved": "26%"}, "mean bond length": {"bar": "missed, with an error in a change of 2.7% among films, against a bar of 2% and 22% for predicting no change", "least_change_taken_as_resolved": "4%"}, "mean coordination number": {"bar": "missed, with an error in a change of 13% (15% among films), against a bar of 10% and 69% for predicting no change", "least_change_taken_as_resolved": "17%"}}}, "atoms_in_the_cell": {"O": 69, "Ta": 22, "Ti": 7}, "density_g_per_cm3": 7.163, "youngs_modulus_gpa": 115.996, "mean_coordination": 5.828, "mean_bond_length_angstrom": 1.965, "formation_energy_ev_per_atom": -3.083, "bulk_modulus_gpa": 96.665, "shear_modulus_gpa": 44.614, "failures": [], "structure_from_the_learned_potential": {"cubic_cell_side_angstrom": 11.007, "positions_angstrom": {"O": [[10.932, 4.172, 2.538], [10.03, 4.873, 0.033], [8.771, 10.232, 3.203], [0.154, 7.623, 0.137], [5.111, 9.803, 8.002], [2.097, 6.65, 6.778], [6.482, 9.223, 6.101], [6.155, 4.034, 0.28], [0.397, 2.464, 0.169], [0.81, 6.101, 4.122], [9.715, 10.139, 10.478], [7.635, 7.035, 6.791], [8.27, 3.332, 1.751], [4.339, 10.987, 5.713], [2.63, 3.587, 3.19], [3.178, 4.616, 7.796], [7.824, 6.174, 1.552], [2.004, 4.86, 0.691], [4.233, 5.822, 9.985], [1.393, 10.401, 10.604], [6.034, 5.326, 3.888], [6.013, 8.617, 9.854], [7.896, 8.879, 0.994], [6.145, 1.623, 10.09], [10.386, 1.265, 9.067], [10.034, 6.808, 8.642], [2.697, 2.271, 6.474], [7.201, 6.392, 9.951], [4.869, 3.046, 4.609], [0.145, 4.298, 8.786], [2.691, 10.022, 1.983], [1.808, 2.308, 8.898], [3.566, 8.382, 5.553], [3.165, 8.523, 8.414], [8.376, 2.85, 10.054], [9.783, 5.864, 6.075], [10.58, 9.27, 7.788], [5.568, 1.883, 7.298], [5.795, 10.289, 3.376], [7.283, 8.018, 3.778], [7.812, 0.435, 8.422], [7.621, 0.702, 5.104], [2.853, 1.966, 0.759], [9.008, 5.431, 3.618], [0.105, 9.908, 1.909], [9.084, 9.156, 5.632], [9.708, 3.009, 4.682], [0.842, 1.554, 2.438], [0.099, 0.311, 4.604], [8.273, 8.843, 8.339], [5.568, 1.651, 1.878], [2.212, 7.361, 1.847], [3.594, 0.305, 9.474], [0.771, 4.013, 6.047], [3.184, 0.76, 3.572], [1.844, 10.323, 6.762], [3.15, 8.343, 10.854], [8.377, 2.663, 7.166], [8.181, 0.804, 1.003], [3.348, 5.988, 4.558], [4.838, 10.318, 0.585], [5.165, 6.877, 7.789], [5.22, 7.236, 1.057], [6.397, 3.988, 8.492], [0.201, 7.92, 5.932], [1.873, 6.385, 9.556], [4.231, 5.152, 1.912], [1.408, 9.207, 4.339], [10.064, 0.409, 6.787]], "Ta": [[1.455, 8.901, 0.846], [6.502, 8.313, 7.778], [9.084, 10.239, 1.334], [4.324, 9.565, 9.857], [4.369, 1.799, 5.922], [2.112, 1.141, 10.292], [4.554, 0.09, 2.293], [6.9, 2.304, 0.646], [9.035, 1.683, 5.794], [9.426, 7.619, 6.955], [10.231, 2.949, 9.808], [9.423, 10.573, 8.692], [7.442, 9.769, 4.543], [4.244, 4.654, 3.718], [0.213, 9.913, 5.956], [10.599, 4.793, 4.805], [0.07, 6.116, 9.956], [3.391, 6.342, 0.727], [1.482, 3.336, 1.77], [1.923, 7.366, 5.033], [3.314, 6.544, 8.22], [1.422, 0.014, 3.228]], "Ti": [[9.227, 4.753, 1.782], [7.415, 6.31, 3.352], [5.992, 5.044, 9.801], [3.59, 9.658, 6.753], [6.946, 2.164, 8.492], [6.812, 7.512, 0.342], [1.804, 3.555, 7.509]]}}, "structure_relaxed_by_dft": {"cubic_cell_side_angstrom": 10.791, "positions_angstrom": {"O": [[10.567, 4.049, 2.411], [9.747, 4.616, 10.638], [8.659, 10.098, 3.209], [0.243, 7.318, 0.376], [4.906, 9.646, 7.96], [1.867, 5.596, 6.414], [6.368, 9.127, 6.13], [6.051, 4.143, 10.53], [0.539, 2.72, 10.712], [0.702, 5.706, 4.048], [9.668, 9.596, 10.494], [7.427, 6.906, 6.679], [7.798, 3.472, 1.685], [4.034, 10.53, 5.578], [2.589, 3.572, 3.074], [3.316, 4.43, 7.963], [7.878, 6.262, 1.184], [1.988, 5.029, 0.759], [4.177, 5.82, 9.843], [1.778, 9.997, 10.454], [5.982, 5.369, 3.854], [5.59, 8.42, 9.775], [7.466, 8.898, 1.007], [5.904, 1.659, 9.627], [10.489, 0.924, 9.431], [9.589, 6.62, 8.628], [2.862, 2.572, 6.098], [6.965, 6.473, 9.359], [5.06, 2.835, 4.302], [0.207, 4.36, 8.446], [2.696, 9.998, 2.144], [1.528, 2.261, 8.362], [3.119, 7.71, 6.061], [3.013, 8.288, 8.492], [8.233, 2.713, 9.823], [9.529, 5.605, 6.005], [10.469, 8.799, 7.788], [5.62, 1.653, 6.839], [5.787, 10.49, 3.477], [7.143, 8.018, 3.782], [7.846, 0.41, 8.422], [7.997, 0.697, 5.379], [2.651, 1.876, 0.677], [8.711, 5.554, 3.381], [0.161, 9.848, 2.025], [9.015, 8.958, 5.636], [8.878, 3.008, 4.471], [0.696, 1.629, 2.453], [0.116, 0.504, 4.788], [8.063, 8.683, 8.325], [5.334, 1.868, 1.647], [1.938, 7.507, 2.609], [3.405, 0.486, 9.145], [0.271, 3.27, 5.694], [3.169, 1.027, 3.639], [1.775, 10.175, 6.995], [3.111, 7.983, 0.307], [9.122, 2.563, 7.442], [7.919, 0.893, 0.893], [3.373, 5.908, 4.247], [4.697, 10.202, 0.629], [5.037, 6.57, 7.606], [5.402, 7.008, 1.443], [6.634, 3.878, 7.912], [0.316, 7.625, 5.791], [1.71, 6.343, 9.064], [4.448, 4.716, 1.735], [1.512, 9.241, 4.463], [10.071, 0.259, 7.01]], "Ta": [[1.402, 8.636, 1.136], [6.309, 8.113, 7.806], [8.794, 10.149, 1.345], [3.899, 9.511, 9.771], [4.309, 1.614, 5.536], [1.771, 1.151, 9.934], [4.488, 0.299, 2.269], [6.682, 2.473, 0.398], [9.571, 1.78, 5.749], [9.228, 7.332, 6.845], [10.011, 2.881, 9.254], [9.366, 10.173, 8.697], [7.373, 9.797, 4.661], [4.324, 4.449, 3.57], [0.257, 9.622, 6.015], [10.042, 4.571, 4.557], [0.05, 5.97, 9.76], [3.605, 6.112, 0.725], [1.42, 3.291, 1.656], [1.833, 7.082, 4.558], [3.065, 6.379, 7.711], [1.427, 0.161, 3.304]], "Ti": [[8.962, 4.747, 1.595], [7.058, 6.482, 2.983], [5.865, 5.072, 8.947], [3.401, 9.393, 6.804], [6.893, 2.005, 8.169], [6.674, 7.439, 0.22], [1.807, 3.709, 7.182]]}}, "run_times": ["melt and quench on the learned potential PET-MAD-S 1.6 (with VASP's single points, to correct its pressure), 6 runs (98 atoms): 5,637 to 8,111 s each on 4 vCPUs (AMD EPYC, Intel Xeon).", "r²SCAN+rVV10 relaxation in VASP, 6 runs (98 atoms): 820 to 6,377 s each on 16 vCPUs (AMD EPYC).", "r²SCAN response to a field in VASP, 4 runs (98 atoms): 1,862 to 3,033 s each on 16 vCPUs (AMD EPYC).", "r²SCAN+rVV10 force constants in VASP, 4 runs (98 atoms): 597 to 1,219 s each on 16 vCPUs (AMD EPYC, Intel Xeon).", "r²SCAN+rVV10 elastic constants in VASP, 6 runs (98 atoms): 972 to 1,801 s each on 16 vCPUs (AMD EPYC, Intel Xeon).", "HSE06 levels in VASP, 4 runs (98 atoms): 188 to 574 s each on 16 vCPUs (AMD EPYC, Intel Xeon).", "r²SCAN optical spectrum in VASP, 4 runs (98 atoms): 743 to 996 s each on 16 vCPUs (AMD EPYC, Intel Xeon)."]}